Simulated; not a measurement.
{"formula": "B3N3H6Cl6", "space_group": "Pnma", "property": "refractive index and optical absorption", "method": {"name": "r²SCAN+rVV10 by independent particles, moved to HSE06's gap, without excitons, local fields, phonons or spin–orbit coupling", "program": "dft", "known_error": "In our tests on three crystals of molecules or rare-gas atoms the refractive index was 6 to 9% too high, partly because their relaxed cells are denser than the measured ones."}, "notes": ["The onsets rest on HSE06's gap, which is too narrow in such crystals, and leave out excitons, which lower a real edge and so take back much of that error, or reverse it. In our two tests, that gap lay 0.3 and 0.4 eV above the measured edge of absorption.", "The remaining notes are on the crystal's structure and ground state.", "In a crystal of molecules, the gap in r²SCAN+rVV10 was typically 35 to 45% narrower than by G₀W₀ in our tests."], "values": {"refractive_index_at_long_wavelengths": 1.68, "electronic_permittivity": 2.81, "refractive_index_at_589_nm": 1.69, "refractive_index_at_589_nm_by_polarisation": {"along a": 1.72, "along b": 1.67, "along c": 1.68}, "birefringence_at_long_wavelengths": 0.049, "birefringence_at_589_nm": 0.051, "abbe_number": 60, "onset_of_direct_absorption_at_1_per_μm_eV": 7.65, "onset_above_band_gap_eV": 0.26, "onset_of_direct_absorption_at_10_per_μm_eV": 8.1, "direct_absorption_at_589_nm_per_μm": 0, "efficiency_of_an_ideal_solar_cell_0.5_μm_thick_by_direct_absorption_percent": 0.0}, "structure": {"cell": {"a": 10.264, "b": 11.943, "c": 8.104}, "sites": [["B", "4c", 0.0394, 0.25, 0.2099], ["B", "8d", 0.1675, 0.1358, 0.9682], ["N", "4c", 0.2355, 0.25, 0.9234], ["N", "8d", 0.1136, 0.1434, 0.149], ["H", "4c", 0.2548, 0.25, 0.7996], ["H", "4c", 0.3266, 0.25, 0.9773], ["H", "8d", 0.055, 0.0747, 0.1671], ["H", "8d", 0.1907, 0.1302, 0.2274], ["Cl", "4c", 0.042, 0.25, 0.439], ["Cl", "4c", 0.3703, 0.25, 0.3665], ["Cl", "8d", 0.0354, 0.1059, 0.8212], ["Cl", "8d", 0.2077, 0.5239, 0.4669]], "relaxed_in": "r²SCAN+rVV10", "starting_structure": "a measured one from the Crystallography Open Database"}, "ground_state": {"method": "r²SCAN+rVV10", "program": "dft", "energy_above_hull_meV_per_atom": 16, "magnetic_order": "none"}, "notes_on_the_results": {"notes": ["Every transition is moved up by 0.95 eV, which makes the least direct gap 7.39 eV, as in HSE06. That is also its band gap.", "The transition across r²SCAN+rVV10's least direct gap, at Γ, is forbidden or nearly so: its Kane energy 2|p|²/m is under 0.01 eV. The first transition at that point whose mean Kane energy is 1 eV or more lies 0.28 eV higher.", "The polarisations' onsets lie close together: their spread, from where one reaches 1 per μm to where all do, is 0.04 eV.", "Up to 14 eV, the mean ε₂, smoothed by 0.1 eV, has peaks of 4.5 at 10.5 eV and 5.1 at 11.5 eV."]}, "run_times": {"this_property": ["HSE06 single point with band energies (72 atoms, 8 k-points, bands at 4 k-points): 52 s on 32 vCPUs (Intel Xeon).", "r²SCAN+rVV10 single point with independent-particle optics (72 atoms, 24 k-points, 371 bands, k·p interpolation between the k-points): 1.7 min on 16 vCPUs (Intel Xeon).", "r²SCAN+rVV10 single point with independent-particle optics (72 atoms, 24 k-points, 1 k-point for the optics, 146 empty bands): 51 s on 16 vCPUs (Intel Xeon).", "Together these used 69 vCPU-minutes."]}}